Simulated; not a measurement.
{"formula": "Ba2B4Se13", "space_group": "P2_1/c", "property": "relaxed structure and formation energy", "method": {"name": "r²SCAN", "program": "dft", "known_error": "On compounds other than oxides and halides in our tests, it missed measured formation enthalpies by 0.06 eV per atom and volumes by 1.6% on average. Its competing phases and elements may have used any of our builds. Put on one zero, their energies agreed within 0.13 meV per atom in nine of ten, but about one magnetic run in fifty ended in another state."}, "notes": ["The hull is built from a list of measured and predicted phases of these elements, in the same method. Most of those were relaxed by a learned potential and then loosely by DFT, which in a few left the potential's cell as it was.", "A label such as Ba1 counts that element's sites, in the structure's order.", "The formation energy is relative to bcc Ba, α-rhombohedral B and trigonal Se.", "Our list of phases has no other structure of this formula, so none was compared.", "The gap in r²SCAN is typically 20 to 30% too narrow, by our tests."], "structure": {"cell": {"a": 12.89, "b": 11.791, "c": 13.103, "beta": 103.54}, "sites": [["Ba", "4e", 0.1028, 0.1008, 0.2197], ["Ba", "4e", 0.3624, 0.5909, 0.1081], ["B", "4e", 0.0299, 0.726, 0.0876], ["B", "4e", 0.2167, 0.2204, 0.52], ["B", "4e", 0.2368, 0.7314, 0.2948], ["B", "4e", 0.4842, 0.7269, 0.3993], ["Se", "4e", 0.0395, 0.1501, 0.8381], ["Se", "4e", 0.0864, 0.1153, 0.4878], ["Se", "4e", 0.1026, 0.6823, 0.4905], ["Se", "4e", 0.1323, 0.6254, 0.1951], ["Se", "4e", 0.1655, 0.6734, 0.8915], ["Se", "4e", 0.1849, 0.1131, 0.9844], ["Se", "4e", 0.2821, 0.2061, 0.6777], ["Se", "4e", 0.2976, 0.6422, 0.7144], ["Se", "4e", 0.3107, 0.1433, 0.433], ["Se", "4e", 0.3543, 0.621, 0.3706], ["Se", "4e", 0.419, 0.1545, 0.1857], ["Se", "4e", 0.4415, 0.6087, 0.8637], ["Se", "4e", 0.4552, 0.2255, 0.9426]], "relaxed_in": "r²SCAN", "before_relaxation": {"source": "a measured one from the Crystallography Open Database", "space_group": "P2_1/c", "cell": {"a": 12.79, "b": 11.56, "c": 12.862, "beta": 103.22}, "sites": [["Ba", "4e", 0.1058, 0.0946, 0.2174], ["Ba", "4e", 0.3629, 0.5883, 0.1115], ["B", "4e", 0.0276, 0.7249, 0.09], ["B", "4e", 0.2181, 0.2187, 0.5171], ["B", "4e", 0.2366, 0.7276, 0.2977], ["B", "4e", 0.4838, 0.72, 0.403], ["Se", "4e", 0.0419, 0.1524, 0.8309], ["Se", "4e", 0.0881, 0.1121, 0.4865], ["Se", "4e", 0.0999, 0.68, 0.4925], ["Se", "4e", 0.1315, 0.6206, 0.1976], ["Se", "4e", 0.1668, 0.6735, 0.8962], ["Se", "4e", 0.1867, 0.1118, 0.9778], ["Se", "4e", 0.2837, 0.2071, 0.6769], ["Se", "4e", 0.2996, 0.6456, 0.715], ["Se", "4e", 0.3157, 0.1416, 0.4297], ["Se", "4e", 0.3536, 0.614, 0.375], ["Se", "4e", 0.4154, 0.1468, 0.1816], ["Se", "4e", 0.4436, 0.6124, 0.8647], ["Se", "4e", 0.4552, 0.2205, 0.9362]]}}, "values": {"formation_energy_eV_per_atom": -0.669, "energy_above_hull_meV_per_atom": 0, "cohesive_energy_eV_per_atom": 3.92, "band_gap_eV": 1.62, "gap_is_direct": true, "least_direct_gap_eV": 1.62, "density_g_per_cm3": 4.61, "volume_Å3_per_atom": 25.47, "magnetic_order": "none", "dimensions_of_bonding": 3, "is_polar": false, "nearest_neighbours_Å": {"B–Se": 2.04, "Ba–Se": 3.37}, "neighbours": {"Ba1": "10 Se at 3.38 to 3.91 Å [2 more Se at 4.25 to 4.34 Å]", "Ba2": "10 Se at 3.37 to 3.82 Å [2 more Se at 4.28 to 4.29 Å]", "B1, B2 and B3": "4 Se at 2.04 to 2.08 Å", "B4": "4 Se (3 at 2.04 and 1 at 2.05 Å)", "Se1, Se8, Se9 and Se12": "1 B at 2.04 to 2.08 Å, 1 Se at 2.39 to 2.40 Å (B–Se–Se 91 to 104°) and 2 Ba at 3.41 to 3.82 Å", "Se2 and Se10": "2 B at 2.05 to 2.07 Å (100 to 101° apart) and 1 Ba at 3.48 to 3.57 Å", "Se3, Se6, Se11 and Se13": "1 B at 2.04 to 2.06 Å, 1 Se at 2.39 to 2.40 Å (B–Se–Se 95 to 103°) and 1 Ba at 3.37 to 3.50 Å", "Se4": "2 B at 2.06 Å (108° apart) and 2 Ba at 3.44 and 3.48 Å", "Se5 and Se7": "1 B at 2.05 to 2.06 Å, 1 Se at 2.39 to 2.40 Å (B–Se–Se 96 to 102°) and 2 Ba (1 at 3.38 to 3.47 and 1 at 3.82 to 3.91 Å)"}, "shortest_distances_of_other_pairs_Å": {"Ba–B": 3.63}, "lowest_mixture_of_other_formulas": [{"formula": "BaB2Se6", "space_group": "Cmce", "share_of_atoms": 0.947, "formation_energy_eV_per_atom": -0.696, "structure_is_from": "the Materials Project"}, {"formula": "Se", "share_of_atoms": 0.053}], "energy_above_that_mixture_meV_per_atom": -9}, "measured": ["Measured at an unlisted temperature: a = 12.790 Å, b = 11.560 Å, c = 12.862 Å and β = 103.22° (Hammerschmidt et al., Zeitschrift für anorganische und allgemeine Chemie, 2002; COD 1511727). The relaxed volume is 4.6% larger. In the measured cell, the relaxed fractional coordinates put every atom within 0.11 Å of its measured place.", "Measured: volume 24.36 Å³/atom (diffraction)."], "notes_on_the_results": {"notes": ["DFT reaches this structure both by itself and after a learned potential has taken the relaxation's first steps. No distortion of lower symmetry was looked for, except any that an order of spins or orbitals brings, so the crystal may be unstable against one.", "Through its 10 Se, Ba1 shares a face with 1 B, edges with 1 Ba and 3 B, and corners with 5 Ba and 3 B. Through its 10 Se, Ba2 shares a face with 1 B, edges with 2 Ba and 3 B, and corners with 3 Ba and 3 B. Through its 4 Se, each B shares a face with 0 to 1 Ba, edges with 0 to 3 Ba, and corners with 0 to 3 Ba and 1 to 2 B (B–Se–B 100 to 108°).", "The relaxed crystal is itself among the listed phases, one from the Materials Project, and the Materials Project or the COD lists a sample in its space group.", "No moments survive from a start with parallel spins.", "The band gap is direct, at Γ. The valence bands are as high at the zone-boundary point k = (0.5, 0, 0), to within 0.01 eV. Here k is in the reciprocal axes of the conventional cell."]}, "run_times": {"relaxation_and_ground_state": ["The learned potential PET-MAD, first guess at the structure, which DFT may not use (76 atoms): 18 s on 4 vCPUs (Intel Xeon).", "r²SCAN single point, 3 runs (76 atoms): from 45 s (6 k-points, spin-polarised) to 50 s (24 k-points) on 16 vCPUs (AMD EPYC), summing to 2.3 min.", "r²SCAN relaxation, 2 runs (76 atoms): 6 s (4 k-points, 6 steps) and 6 s (6 k-points, 7 steps) on one H100 GPU.", "r²SCAN single point with band energies, 2 runs (76 atoms, 6 k-points): 5 s (bands at 11 k-points) and 7 s (bands at 42 k-points) on one H100 GPU.", "Together these used 39 vCPU-minutes and 23 s of an H100."]}}